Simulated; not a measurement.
{"formula": "SrMnO3", "space_group": "P6_3/mmc", "property": "phonon spectrum", "method": {"name": "harmonic phonons by finite displacements in r²SCAN+U", "program": "Our DFT code for the forces and phonopy 4.13 for the interpolation, with our own scripts for the force constants and sums", "known_error": "In our tests of r²SCAN, 11 of 136 crystals with a measured structure had an imaginary mode, and in 7 crystals whose lowest mode was at 20i to 73i cm⁻¹, VASP's lay within 9 cm⁻¹ of it."}, "notes": ["The force constants are from frozen waves at 4 distinct wavevectors, on a superlattice that is at least 10 Å across.", "The LO–TO splitting is from Born charges and ε∞ found by perturbation theory in our DFT code with PBEsol+U, on the crystal as relaxed in PBEsol+U, with a U of 3.9 eV on Mn, so the longitudinal modes and the highest frequency are less sure than the rest.", "The zone's boundary is listed only where a wave doubles the cell.", "The dispersion's lines are in the reciprocal axes of the conventional cell, and run from Γ up to the wave that doubles the primitive cell. A point with * is interpolated, which is least sure for the lowest branches, and can make a real mode imaginary. At ζ = 0 the longitudinal modes have their shift for that direction.", "A negative frequency is an imaginary one.", "The remaining notes are on the crystal's structure and ground state.", "In our tests on oxides, the gap in r²SCAN with a U missed measured ones by 0.5 eV on average, and was about as often too wide as too narrow.", "r²SCAN+U can choose the wrong magnetic order, or give one to a crystal that really has none."], "caution": "Some of these results are doubtful; see the notes after them.", "structure": {"cell": {"a": 5.448, "c": 9.077}, "sites": [["Sr", "2a", 0, 0, 0], ["Sr", "2c", "1/3", "2/3", 0.25], ["Mn", "4f", "1/3", "2/3", 0.6131], ["O", "6g", 0.5, 0, 0], ["O", "6h", 0.8189, 0.6378, 0.25]], "relaxed_in": "r²SCAN+U (U = 1.7 eV on Mn)", "starting_structure": "a measured one from the Crystallography Open Database"}, "values": {"has_imaginary_modes": true, "most_imaginary_frequency_cm-1": -51, "most_imaginary_at": "Γ", "highest_frequency_cm-1": 829, "optical_frequencies_at_gamma_cm-1": [-51, -51, 32, 55, 73, 121, 121, 132, 136, 136, 140, 140, 148, 151, 151, 175, 175, 176, 239, 245, 245, 283, 283, 286, 286, 332, 338, 338, 346, 351, 351, 354, 354, 439, 441, 441, 447, 447, 450, 450, 453, 453, 460, 463, 547, 547, 572, 572, 615, 615, 627, 628, 628, 655, 666, 748, 829], "frequencies_at_zone_boundary_cm-1": {"A": [35, 35, 35, 35, 70, 70, 113, 113, 128, 128, 128, 128, 132, 132, 142, 142, 142, 142, 184, 184, 200, 200, 200, 200, 270, 270, 325, 325, 325, 325, 346, 346, 346, 346, 397, 397, 442, 442, 442, 442, 442, 442, 452, 452, 452, 452, 561, 561, 561, 561, 622, 622, 622, 622, 625, 625, 661, 661, 825, 825], "M": [49, 57, 96, 107, 108, 112, 116, 118, 121, 128, 130, 137, 143, 157, 171, 173, 201, 205, 216, 218, 231, 234, 239, 263, 268, 280, 284, 292, 299, 318, 325, 347, 355, 377, 378, 382, 412, 426, 434, 437, 438, 443, 452, 474, 480, 482, 485, 510, 543, 575, 585, 607, 614, 625, 627, 637, 696, 727, 760, 797], "L": [53, 53, 98, 98, 115, 115, 122, 122, 128, 128, 130, 130, 146, 146, 152, 152, 193, 193, 231, 231, 239, 239, 260, 260, 271, 271, 302, 302, 314, 314, 332, 332, 341, 341, 381, 381, 434, 434, 440, 440, 447, 447, 465, 465, 475, 475, 486, 486, 561, 561, 599, 599, 621, 621, 629, 629, 714, 714, 776, 776]}, "dispersion_cm-1": {"(ζ, 0, 0)": {"ζ = 0": [-51, -51, 0, 0, 0, 32, 55, 73, 121, 121, 132, 136, 136, 140, 140, 148, 151, 174, 175, 176, 203, 239, 245, 245, 283, 283, 286, 286, 332, 338, 338, 346, 351, 353, 354, 354, 439, 441, 447, 447, 450, 450, 453, 453, 455, 460, 463, 547, 572, 572, 581, 615, 615, 627, 628, 655, 666, 748, 749, 829], "ζ = 1/4*": [44, 62, 63, 65, 77, 104, 108, 112, 122, 130, 133, 135, 136, 137, 148, 149, 160, 178, 197, 203, 214, 243, 243, 245, 256, 284, 299, 306, 315, 322, 331, 341, 346, 364, 369, 384, 415, 432, 440, 441, 442, 447, 453, 467, 471, 473, 473, 545, 551, 573, 573, 594, 614, 628, 646, 652, 675, 740, 756, 812], "ζ = 1/2": [49, 57, 96, 107, 108, 112, 116, 118, 121, 128, 130, 137, 143, 157, 171, 173, 201, 205, 216, 218, 231, 234, 239, 263, 268, 280, 284, 292, 299, 318, 325, 347, 355, 377, 378, 382, 412, 426, 434, 437, 438, 443, 452, 474, 480, 482, 485, 510, 543, 575, 585, 607, 614, 625, 627, 637, 696, 727, 760, 797]}, "(ζ, ζ, 0)": {"ζ = 0": [-51, -51, 0, 0, 0, 32, 55, 73, 121, 121, 132, 136, 136, 140, 140, 148, 151, 174, 175, 176, 203, 239, 245, 245, 283, 283, 286, 286, 332, 338, 338, 346, 351, 353, 354, 354, 439, 441, 447, 447, 450, 450, 453, 453, 455, 460, 463, 547, 572, 572, 581, 615, 615, 627, 628, 655, 666, 748, 749, 829], "ζ = 1/3*": [48, 56, 105, 105, 113, 113, 122, 124, 124, 137, 152, 152, 174, 174, 182, 182, 185, 202, 208, 208, 217, 235, 235, 238, 263, 289, 289, 292, 315, 315, 338, 338, 360, 370, 370, 397, 417, 417, 439, 439, 440, 441, 448, 480, 480, 488, 488, 489, 560, 560, 597, 605, 605, 613, 627, 646, 713, 713, 777, 777], "ζ = 1/2": [49, 57, 96, 107, 108, 112, 116, 118, 121, 128, 130, 137, 143, 157, 171, 173, 201, 205, 216, 218, 231, 234, 239, 263, 268, 280, 284, 292, 299, 318, 325, 347, 355, 377, 378, 382, 412, 426, 434, 437, 438, 443, 452, 474, 480, 482, 485, 510, 543, 575, 585, 607, 614, 625, 627, 637, 696, 727, 760, 797]}, "(0, 0, ζ)": {"ζ = 0": [-51, -51, 0, 0, 0, 32, 73, 80, 121, 121, 132, 136, 136, 140, 140, 151, 151, 162, 175, 175, 176, 239, 245, 245, 283, 283, 286, 286, 332, 338, 338, 351, 351, 354, 354, 407, 439, 441, 441, 447, 447, 450, 450, 453, 453, 460, 547, 547, 572, 572, 606, 615, 615, 627, 628, 628, 655, 666, 809, 829], "ζ = 1/4*": [-30, -30, 28, 28, 58, 65, 72, 95, 121, 121, 134, 138, 138, 138, 138, 148, 148, 155, 162, 180, 180, 227, 227, 242, 251, 282, 300, 300, 340, 340, 342, 342, 354, 354, 366, 407, 438, 439, 439, 448, 448, 450, 450, 453, 453, 453, 552, 552, 569, 569, 614, 617, 617, 626, 626, 628, 657, 665, 815, 829], "ζ = 1/2": [35, 35, 35, 35, 70, 70, 113, 113, 128, 128, 128, 128, 132, 132, 142, 142, 142, 142, 184, 184, 200, 200, 200, 200, 270, 270, 325, 325, 325, 325, 346, 346, 346, 346, 397, 397, 442, 442, 442, 442, 442, 442, 452, 452, 452, 452, 561, 561, 561, 561, 622, 622, 622, 622, 625, 625, 661, 661, 825, 825]}}, "density_of_states": {"bin_width_cm-1": 50, "percent_of_modes": [1, 6, 17, 8, 7, 7, 9, 6, 10, 8, 2, 6, 7, 2, 2, 3, 1], "percent_imaginary": 0.1}, "mean_frequency_cm-1": null, "zero_point_energy_meV_per_atom": null, "vibrational_entropy_J_per_K_mol_atoms": null, "isochoric_heat_capacity_J_per_K_mol_atoms": null}, "measured": ["Measured on SrMnO3 (Pm-3m): highest zone-centre phonon 508 cm⁻¹ (polycrystal, 95.8% dense, 80 K, Raman)."], "ground_state": {"method": "r²SCAN+U", "program": "our DFT code", "energy_above_hull_meV_per_atom": 0, "magnetic_order": "antiferromagnetic"}, "notes_on_the_results": {"notes": ["There are imaginary modes at 1 of the 4 wavevectors that were calculated. The lowest calculated mode is 51i cm⁻¹ at Γ. It has 68% of its kinetic energy on O, 18% on Mn and 14% on Sr. O moves furthest. So the crystal would distort at 0 K, unless zero-point motion prevents it. Heat can make such a structure stable, which harmonic phonons can't show.", "The optical frequencies at Γ are without the shift of the longitudinal modes, which takes none above the highest.", "The sums over the modes don't count as values, since they need every mode to be real. With every imaginary mode taken as a real one of the same size, the sums over the zone give a mean frequency of 347 cm⁻¹, a zero-point energy of 64.5 meV per atom, and at 298 K an entropy of 20.6 and a heat capacity of 19.3 J/(K·mol of atoms).", "The forces are those of its calculated antiferromagnetic order at 0 K."]}, "run_times": {"this_property": ["Our DFT code, r²SCAN+U single point (20 atoms, 144 k-points, spin-polarised): 55 s on 4 vCPUs (AMD EPYC).", "Our DFT code, r²SCAN+U single point, 35 runs (spin-polarised): from 26 s (20 atoms, 144 k-points) to 2.4 min (40 atoms, 72 k-points) on 16 vCPUs (AMD EPYC), summing to 43 min.", "Our DFT code, PBEsol+U single point, 2 runs (20 atoms, spin-polarised): 14 s (75 k-points) and 33 s (196 k-points) on 4 vCPUs (AMD EPYC).", "Our DFT code, PBEsol+U relaxation (20 atoms, 75 k-points, spin-polarised, 5 steps): 12 s on 16 vCPUs (AMD EPYC).", "Our DFT code, PBEsol+U single point with band energies (20 atoms, 196 k-points, bands at 48 k-points, spin-polarised): 25 s on 16 vCPUs (AMD EPYC).", "Our DFT code, PBEsol+U single point with band energies (20 atoms, 196 k-points, bands at 12 k-points, spin-polarised): 32 s on 4 vCPUs (AMD EPYC).", "Our DFT code, PBEsol+U DFPT permittivity and Born charges with their ground state (20 atoms, 75 k-points, 144-point k-mesh for the field's response in a reduced basis, spin-polarised): 2.1 min on 16 vCPUs (AMD EPYC).", "phonopy, phonon spectrum and thermal properties from given force constants (20 atoms): 6 s on 4 vCPUs (Intel Xeon).", "phonopy, phonon density of states from given force constants (20 atoms): 3 s on 4 vCPUs (Intel Xeon).", "phonopy, phonon dispersion from given force constants (20 atoms): 2 s on 4 vCPUs (Intel Xeon).", "Together these used 12 vCPU-hours."]}}